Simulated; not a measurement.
{"film": "amorphous InGaZnO₄ of low density (5.53 g/cm³)", "defect": "one H in an oxygen vacancy", "method": "Plane-wave PAW DFT in VASP 6.6.1, with the potentials In_d, Ga_d_GW, Zn, O and H, at 450 eV, in a periodic amorphous cell of about 72 metal atoms, made self-consistent at the one k-point (¼, ¼, ¼). Each run begins with a rough one in PBEsol, which in a charged cell gives a BRMIX warning, as it starts from neutral atoms. Every run is a single point at a structure that r²SCAN relaxed in our DFT code, in a cell that a learned potential had quenched. A defect's structure is a minimum from a search about one site. It needn't be the lowest there, nor its charge the stable one. The cell has one defect for about 100 O, and a uniform background cancels any charge. Its O are matched to the perfect film's by the least movement, which also names any vacant site, and a distance from the defect is from the nearest of that site and its H. r²SCAN and LAK are meta-GGAs, and HSE06 is a screened hybrid. A quadrupole coupling, as NMR sees it, is C_Q = eQV_zz/h, where V_zz is the largest principal value in size of the electric field gradient at the nucleus, with the atoms at rest and no spin. η is that tensor's asymmetry, from 0 to 1, and near 1 the sign of C_Q means little. Q is 2.85783 for ²H, −25.58 for ¹⁷O, 772 for ¹¹⁵In, 107 for ⁷¹Ga and 122 for ⁶⁷Zn, in mb (Pyykkö, Mol. Phys. 116, 1328, 2018), the last good to 8%. The cores are frozen, so their polarisation is left out. The atoms described are any H, any hydroxyl's O, the nearest metal to any H on metal and, where electrons are trapped, the nearby metal or pair of metals whose spheres gain most s electrons in r²SCAN. Beside an H, those must also match the metals that hold the electrons in our DFT code. If that leaves no O or no metal, the most changed one is added, which is that within 4 Å whose 1s level the defect moves most, up or down. In, Ga and Zn count as bonded to O within 2.65, 2.35 and 2.5 Å, and to H within 2.45, 2.2 and 2.25, and H to O within 1.3.", "film's_making": "The film is modelled by 8 cubic, periodic and stoichiometric cells of 168 atoms, with no surface and no hydrogen of their own. A learned potential cooled each from a melt, at 10 K/ps from 1,900 to 700 K, in a swollen box that it then released, which left it less dense, with wider voids. r²SCAN relaxed the cells to zero pressure, though a cube keeps a shear stress of about 1 GPa, and aged them: it put a vacancy (neutral, and +2) or a proton at each O, or a hydride beside each metal atom, relaxed, undid that and relaxed again, and kept any form that was over 0.04 eV lower with no O–O or metal–metal bond. A wider search can still find lower ones. A sputtered or ALD film isn't made so, and its structure may differ.", "known_errors": "Against PySCF's r²SCAN with all electrons in 11 small molecules, the gradients at In, Ga and Zn were on average 10 to 12% too small with the usual potentials, and 2 to 4% with semicore ones, which free the next s and p shells. With either they were about 4% too small at O, and 3% too large at H. In four cells of amorphous InGaZnO₄, semicore potentials raised In's by 10%, Ga's by 9% and Zn's by 4%. No value here is corrected for that. In five defects' cells with the usual potentials, a cutoff of 600 eV or four k-points moved an element's in r²SCAN by under 1% on average. No larger cell was tried, and no second code has repeated a film.", "lab_check": "Against seven measured couplings of Zn, Ga and O in crystalline oxides and hydroxides, r²SCAN's median miss was 20%, which misses our bar of 15%, LAK's 20% and HSE06's 18%. r²SCAN's were 20 to 26% too small at three Ga, 43% at the one Zn, and up to 17% too large at three O. With semicore potentials, which we tried afterwards, its median miss was 18%. We found none at In or H, or in a film.", "series": "Quadrupole couplings: single H atoms in oxygen vacancies in amorphous InGaZnO₄ of low density (5.53 g/cm³)", "cell": {"name": "cell 2, site 116", "atoms_with_no_defect": "In24 Ga24 Zn24 O96", "side_Å": 12.94, "film's_density_g/cm³": 5.53}, "charge": "+1", "hydrogen_is": "H on metal", "metals_about_the_vacant_site_in_the_perfect_film": "In2GaZn", "atoms_within_4_Å_of_the_defect_or_described_below,_by_their_numbers_in_this_cell,_xyz_in_Å": "the vacant site: 0.30 -0.19 -0.12; H 167: 0.00 0.00 0.00; Ga 27: 0.37 0.17 1.60; In 19: 1.21 1.72 -0.86; O 113: 0.98 1.93 1.38; In 10: 2.43 -1.66 0.09; O 107: 1.78 -0.96 1.91; O 121: 2.94 0.42 -0.58; O 80: -0.83 -0.05 2.96; O 88: -1.33 -2.59 1.02; O 112: 2.39 -1.71 -1.99; O 143: 0.53 1.38 -2.94; O 103: -0.41 3.21 -0.86; O 159: 1.33 -3.46 0.27; Zn 54: -2.41 -1.39 2.12; O 147: -2.40 1.28 -2.21; Zn 64: -2.43 -0.66 -2.47; Zn 69: -0.54 3.40 1.09; O 82: -2.04 -2.38 -1.87; Ga 33: -0.01 -3.69 1.59; O 85: -1.99 2.65 2.15", "about_this_form": ["The film doesn't go back once this defect is undone, so its changes include a lasting rearrangement."], "nuclei": [{"nucleus": "²H of atom 167", "is": "an H on metal", "neighbours_(and_how_many_O_each_metal_has)": "Ga at 1.65 Å (3 O), In at 2.27 Å (5 O); nearest O at 2.57 and 2.78 Å", "C_Q_MHz": {"r²SCAN": 0.05, "LAK": 0.052, "HSE06": 0.051}, "η": {"r²SCAN": 0.23, "LAK": 0.23, "HSE06": 0.23}}, {"nucleus": "¹⁷O of atom 88", "is": "the most changed O within 4 Å", "neighbours_(and_how_many_O_each_metal_has)": "Ga at 1.81 Å (4 O), Zn at 1.95 Å (5 O), In at 2.16 Å (5 O)", "from_the_defect_Å": 3.08, "in_the_perfect_film": "Ga at 1.85 Å (4 O), Zn at 1.99 Å (5 O), Zn at 2.06 Å (3 O), In at 2.28 Å (5 O)", "moved_from_there_Å": 0.06, "in_the_perfect_film_in_r²SCAN": {"C_Q_MHz": -3.86, "η": 0.18}, "C_Q_MHz": {"r²SCAN": 5.19, "LAK": 4.82, "HSE06": 5.35}, "η": {"r²SCAN": 0.78, "LAK": 0.82, "HSE06": 0.78}}, {"nucleus": "⁷¹Ga of atom 27", "is": "the nearest metal to an H on metal", "neighbours": "O at 1.83, 1.84 and 1.88 Å; H at 1.65 Å; nearest metal In at 3.02 Å", "from_the_defect_Å": 1.65, "in_the_perfect_film": "O at 1.83, 1.84, 1.84 and 1.90 Å; nearest metal In at 3.04 Å", "moved_from_there_Å": 0.18, "in_the_perfect_film_in_r²SCAN": {"C_Q_MHz": 19.9, "η": 0.14}, "C_Q_MHz": {"r²SCAN": 12.7, "LAK": 12.9, "HSE06": 13.4}, "η": {"r²SCAN": 0.77, "LAK": 0.77, "HSE06": 0.76}}], "other_atoms_within_4_Å": {"columns": "the atom (and its neighbours), its distance from the defect in Å, C_Q in MHz in the perfect film in r²SCAN, the same here in r²SCAN, LAK and HSE06, and η here in r²SCAN", "rows": ["In 19 (5 O and 1 H, was 6 O) 2.24 120 102 99 109 0.84", "O 113 (In2GaZn) 2.57 3.95 3.42 3.19 3.61 0.38", "In 10 (5 O, was 6 O) 2.59 -201 -209 -207 -221 0.80", "O 107 (InGaZn) 2.63 4.23 4.81 4.44 5.08 0.31", "O 121 (In3Ga) 2.75 -2.00 -2.58 -2.43 -2.70 0.29", "O 80 (InGa2Zn) 3.08 -3.13 -3.17 -3.04 -3.33 0.78", "O 112 (In2Ga) 3.19 3.44 3.45 3.16 3.66 0.23", "O 143 (InGaZn2) 3.23 -3.46 -3.60 -3.41 -3.81 0.72", "O 103 (InGaZn) 3.35 -3.67 -4.77 -4.49 -5.02 0.72", "O 159 (InGa2) 3.45 4.16 4.57 4.15 4.83 0.54", "Zn 54 (5 O) 3.50 16.1 -18.3 -18.6 -19.1 0.93", "O 147 (GaZn2, was Ga2Zn) 3.50 4.60 4.04 3.86 4.16 0.39", "Zn 64 (4 O, was 3 O) 3.53 -50.0 -32.7 -32.8 -34.9 0.56", "Zn 69 (5 O) 3.61 -19.4 -18.1 -18.4 -18.9 0.40", "O 82 (InZn2) 3.65 4.49 6.52 6.05 6.71 0.14", "Ga 33 (4 O) 3.91 23.1 23.4 23.4 24.2 0.76", "O 85 (InGaZn2) 3.96 3.64 3.62 3.40 3.78 0.71"]}, "run_times": ["r²SCAN ground state, with core levels and field gradients, in VASP, 2 runs (168 atoms): 1,130 to 1,280 s each on 16 vCPUs (Intel Xeon).", "LAK ground state, with core levels and field gradients, in VASP (168 atoms): 957 s on 16 vCPUs (AMD EPYC).", "HSE06 ground state, with core levels and field gradients, in VASP (168 atoms): 4,015 s on 16 vCPUs (AMD EPYC)."]}